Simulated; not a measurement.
{"formula": "Nb3Br8", "space_group": "P-3m1", "property": "electric field gradients and quadrupole couplings", "method": {"name": "r²SCAN+rVV10", "program": "dft", "known_error": "In our tests on 74 crystals, none a known magnet or with a U, 83 quadrupole couplings lay typically 10% from the measured ones, but small ones can be far off, and in four salts with nearly degenerate d orbitals Fe's Mössbauer splittings were mostly 1.6 to 3 times too large."}, "notes": ["The gradients are for atoms at rest. Vzz is the tensor's principal value of largest size. A coupling is the size of eQVzz/h, for the isotope's tabulated quadrupole moment Q (Stone, IAEA, INDC(NDS)-0833, 2021). A site's number counts its element's sites in the structure's order.", "The gradients are those of the magnetic state, whose order, uneven filling of the orbitals or slight distortion can give a site a gradient or an asymmetry that the structure's symmetry forbids. Where it makes a site's atoms differ, the largest is given. An NQR line leaves out the hyperfine field of that order, which would split it.", "The remaining notes are on the crystal's structure and ground state.", "r²SCAN+rVV10 can choose the wrong magnetic order, or give one to a crystal that really has none."], "caution": "Some of these results are doubtful; see the notes after them.", "structure": {"cell": {"a": 7.09, "c": 13.031}, "sites": [["Nb", "6i", 0.4679, 0.5321, 0.246], ["Br", "2d", "1/3", "2/3", 0.0942], ["Br", "2d", "1/3", "2/3", 0.646], ["Br", "6i", 0.1633, 0.8367, 0.8637], ["Br", "6i", 0.1673, 0.8327, 0.381]], "relaxed_in": "r²SCAN+rVV10", "starting_structure": "a calculated one from the Materials Cloud three-dimensional crystals database, as copied in the data set Massive Atomic Diversity"}, "values": {"sites": {"Nb": {"Vzz_1e21_V_per_m2": -2.9, "asymmetry": 0.93, "isotope": "93Nb", "quadrupole_coupling_size_MHz": 22.4, "highest_NQR_line_MHz": 3.46}, "Br1": {"Vzz_1e21_V_per_m2": 7.7, "asymmetry": 0.0, "Vzz_axis": "along c", "isotope": "79Br", "quadrupole_coupling_size_MHz": 57.5, "highest_NQR_line_MHz": 28.7}, "Br2": {"Vzz_1e21_V_per_m2": -10.2, "asymmetry": 0.0, "Vzz_axis": "along c", "isotope": "79Br", "quadrupole_coupling_size_MHz": 76.0, "highest_NQR_line_MHz": 38.0}, "Br3": {"Vzz_1e21_V_per_m2": -18.1, "asymmetry": 0.99, "isotope": "79Br", "quadrupole_coupling_size_MHz": 135, "highest_NQR_line_MHz": 77.9}, "Br4": {"Vzz_1e21_V_per_m2": -20.6, "asymmetry": 0.36, "Vzz_axis": "at 90° to its shortest bond (to Nb)", "isotope": "79Br", "quadrupole_coupling_size_MHz": 154, "highest_NQR_line_MHz": 78.6}}}, "ground_state": {"method": "r²SCAN+rVV10", "program": "dft", "energy_above_hull_meV_per_atom": 0, "magnetic_order": "antiferromagnetic", "kind_of_order_is_decided_in_this_method": false}, "notes_on_the_results": {"notes": ["By Löwdin's projections, Br2's p orbital along the axis of Vzz holds 1.84 electrons, and the two across it 1.74 each on average; Br3's p orbital along the axis of Vzz holds 1.87 electrons, and the two across it 1.74 each on average; Br4's p orbital along the axis of Vzz holds 1.86 electrons, and the two across it 1.68 each on average. These counts move charge from anions to cations, so they compare only between sites with like neighbours, and to about 0.03 electron. In our tests an imbalance of under 0.2 electron followed the gradient poorly.", "Where the asymmetry is near 1, Vzz's sign and axis say little.", "The remaining notes are on the crystal's structure and ground state.", "The magnetic order is undecided, since the lowest states are too close to rank with confidence.", "The gap depends on the order: in r²SCAN+rVV10 and on the same k-points, another state, with a net moment of 1.0 μB per formula unit, has a gap that is 0.15 eV narrower.", "Where a spin is spread over several atoms, as here, the gap in r²SCAN+rVV10 was typically about half of HSE06's in our tests."]}, "run_times": {"this_property": ["r²SCAN+rVV10 single point with electric field gradients (22 atoms, 81 k-points, spin-polarised): 39 s on 16 vCPUs (AMD EPYC).", "r²SCAN+rVV10 single point (22 atoms, 81 k-points, spin-polarised): 58 s on 16 vCPUs (AMD EPYC).", "Together these used 26 vCPU-minutes."]}}